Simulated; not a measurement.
{"formula": "MgCd2Te3", "space_group": "Cc", "property": "point defect", "of": {"defect": "N on Te's site", "site": ["Te", "4a", 0.3784, 0.4189, 0.1291]}, "method": {"name": "r²SCAN+rVV10 supercell at one k-point, searched from several starting structures in PBEsol, corrected for its size, and set against HSE06's band edges", "program": "VASP 6.6.1, with our DFT code for the band edges and the permittivity, and pydefect 0.10.1 for the correction", "known_error": "Twenty-four acceptors' levels were 0.26 eV from measured ones on average, and mostly too deep; formation energies were 0.5 eV off for Schottky and Frenkel pairs, nearly all in halides, and a like calculation of neutral oxygen vacancies was 0.8 eV off."}, "notes": ["N₂ is taken as no richer than at 1000 K and 1 bar, and all else is at 0 K.", "Only the nearest neighbours are listed, so longer bonds may be left out.", "The remaining notes are on the crystal's structure and ground state.", "The gap in r²SCAN+rVV10 is typically 20 to 30% too narrow, by our tests.", "With spin–orbit coupling a gap in r²SCAN+rVV10 is usually too narrow, so it needn't be nearer the real one than the gap without."], "structure": {"cell": {"a": 7.946, "b": 13.766, "c": 7.953, "beta": 109.47}, "sites": [["Mg", "4a", 0, 0.0829, 0], ["Cd", "4a", 0.0007, 0.2493, 0.5018], ["Cd", "4a", 0.0013, 0.4166, 0.0012], ["Te", "4a", 0.3715, 0.0836, 0.1244], ["Te", "4a", 0.3776, 0.2522, 0.6251], ["Te", "4a", 0.3784, 0.4189, 0.1291]], "relaxed_in": "r²SCAN+rVV10", "starting_structure": "a calculated one from the Alexandria database"}, "values": {"host_band_gap_eV": 2.15, "stable_charges": [0, -1], "transition_levels": [{"charges": "0/-1", "above_valence_band_eV": 0.1, "below_conduction_band_eV": 2.05, "kind": "shallow acceptor"}], "formation_energy_with_fermi_level_at_valence_band_top_eV": {"+1": 3.31, "0": 3.11, "-1": 3.2}, "formation_energy_with_fermi_level_in_mid_gap_eV": 2.13, "growth_for_these_energies": {"favours_the_defect": "most", "chemical_potentials_from_elements_at_0_K_eV": {"N": -1.03, "Te": -1.03}, "in_equilibrium_with": ["elemental Cd", "N₂ gas at 1000 K and 1 bar", "solid CdTe from the Materials Project"]}}, "ground_state": {"method": "r²SCAN+rVV10", "program": "our DFT code", "energy_above_hull_meV_per_atom": 2, "magnetic_order": "none"}, "notes_on_the_results": {"notes": ["Charges from +1 to −1 were calculated, in a supercell of 48 atoms whose images lie 12.1 Å apart. There, at one mean-value k-point, away from Γ, VASP relaxed twelve defect structures with PBEsol, and then, with r²SCAN+rVV10, the best at each charge that the defect held. A relaxation stops, often at its first step in the second functional, once it is predicted to gain under 4 meV more in the first or 8 meV in the second, and that gain is counted. One that runs out of steps may have up to 50 meV left. The size correction (after Kumagai and Oba) uses a static permittivity of 9.1 to 9.2 by axis. Of three sites it is on the one that is lowest at a charge of −1, by 0.36 and 0.39 eV in PBEsol. Its other charges were started only there, and on another site its levels may differ.", "Aligned by the mean electrostatic potential, HSE06's valence-band top lies 0.24 eV below r²SCAN+rVV10's, and its conduction-band bottom 0.12 eV above r²SCAN+rVV10's, whose gap is 1.78 eV with the supercell's settings. These values leave out spin–orbit coupling, which narrows the ground state's gap by 0.26 eV. Unless it is said below, a deep level stays put while those edges move, so its depth changes by that edge's shift.", "The level (0/−1) is shallow: no deeper state of its hole was found by a search that began in PBEsol, and a hydrogen-like model with a calculated band mass of 0.59 free-electron masses binds it by roughly 0.095 eV. No positive state was found to be stable in the gap (though the crossing (+1/−1) lies only 0.05 eV inside the valence band).", "At a charge of −1, it has 2 Mg at 2.03 Å and 2 Cd at 2.21 Å, where Te had 2 Mg at 2.78 Å and 2 Cd at 2.83 Å, and 2 Mg atoms have moved 0.7 Å towards the defect's site.", "At a charge of +1 it or the atoms near it can rearrange, but the best such structure that was found misses being stable by 0.20 eV where it comes nearest: it has 2 Mg at 2.07 Å, 1 Te at 2.15 Å and 1 Cd at 2.29 Å, where Te had 2 Mg at 2.78 Å and 2 Cd at 2.83 Å (of which 1 Cd is now 4.79 Å away), and lies 1.3 Å off the site, and one Te atom has moved 1.2 Å towards the defect's site.", "These energies put the crystal 2 meV per atom above its competing phases of other formulas, which is within the functional's error, so it is taken as level with them, which narrows the chemical potentials' range or fixes them."]}, "run_times": {"this_property": ["Our DFT code, r²SCAN single point, 2 runs (12 atoms): 16 s (3×3×3 k-mesh) and 43 s (96 k-points) on 4 vCPUs (Intel Xeon 6975P-C).", "Our DFT code, r²SCAN single point with band energies, 3 runs (12 atoms): from 18 s (3×3×3 k-mesh, bands at 5 k-points) to 40 s (3×3×3 k-mesh, bands at 80 k-points) on 4 vCPUs, summing to 88 s.", "Our DFT code, HSE06 single point (12 atoms, 3×3×3 k-mesh): 2.4 min on 16 vCPUs (AMD EPYC).", "Our DFT code, r²SCAN DFPT Γ-point phonons, permittivity and Born charges with their ground state (12 atoms, 36 k-points, 180-point k-mesh for the density and further k-points of its own for the field's response): 11 s on one H100 GPU.", "pydefect, finite-size charge corrections, 11 runs: 2 to 3 s each on 4 vCPUs (AMD EPYC), summing to 27 s.", "Its runs, timed or not, include those on the perfect crystal, and any on an element, but not those behind its hull of competing phases."]}}